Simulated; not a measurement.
{"formula": "Cs5P2I2", "space_group": "Cmce", "property": "electric field gradients and quadrupole couplings", "method": {"name": "r²SCAN+rVV10", "program": "dft", "known_error": "In our tests on 74 crystals, none a known magnet or with a U, 83 quadrupole couplings lay typically 10% from the measured ones, but small ones can be far off, and in four salts with nearly degenerate d orbitals Fe's Mössbauer splittings were mostly 1.6 to 3 times too large."}, "notes": ["The gradients are for atoms at rest. Vzz is the tensor's principal value of largest size. A coupling is the size of eQVzz/h, for the isotope's tabulated quadrupole moment Q (Stone, IAEA, INDC(NDS)-0833, 2021). A site's number counts its element's sites in the structure's order.", "Spin–orbit coupling is left out, which can move the gradients at and beside I. In our tests it moved some heavy elements' by next to nothing, and Bi's in Bi₂Se₃ by over half.", "The gradients are those of the magnetic state, whose order, uneven filling of the orbitals or slight distortion can give a site a gradient or an asymmetry that the structure's symmetry forbids. Where it makes a site's atoms differ, the largest is given. An NQR line leaves out the hyperfine field of that order, which would split it.", "The remaining notes are on the crystal's structure and ground state.", "r²SCAN+rVV10 can choose the wrong magnetic order, or give one to a crystal that really has none."], "caution": "The crystal's structure or ground state is in some doubt; see the notes after the results.", "structure": {"cell": {"a": 18.107, "b": 9.334, "c": 9.343}, "sites": [["Cs", "4a", 0, 0, 0], ["Cs", "16g", 0.1245, 0.1958, 0.3048], ["P", "8f", 0, 0.0818, 0.5817], ["I", "8d", 0.2179, 0, 0]], "relaxed_in": "r²SCAN+rVV10", "starting_structure": "a calculated one from the Alexandria database"}, "values": {"sites": {"Cs1": {"Vzz_1e21_V_per_m2": 4.5, "asymmetry": 0.04, "isotope": "133Cs", "quadrupole_coupling_size_MHz": 0.373, "highest_NQR_line_MHz": 0.08}, "Cs2": {"Vzz_1e21_V_per_m2": -4.82, "asymmetry": 0.11, "isotope": "133Cs", "quadrupole_coupling_size_MHz": 0.4, "highest_NQR_line_MHz": 0.086}, "P": {"Vzz_1e21_V_per_m2": -8.15, "asymmetry": 0.22}, "I": {"Vzz_1e21_V_per_m2": 3.67, "asymmetry": 0.02, "Vzz_axis": "along a (towards a neighbouring Cs)", "isotope": "127I", "quadrupole_coupling_size_MHz": 61.0, "highest_NQR_line_MHz": 18.3}}}, "ground_state": {"method": "r²SCAN+rVV10", "program": "dft", "energy_above_hull_meV_per_atom": 26, "magnetic_order": "ferromagnetic", "kind_of_order_is_decided_in_this_method": false}, "notes_on_the_results": {"notes": ["By Löwdin's projections, I's p orbital along the axis of Vzz holds 1.75 electrons, and the two across it 1.78 each on average. These counts move charge from anions to cations, so they compare only between sites with like neighbours, and to about 0.03 electron. In our tests an imbalance of under 0.2 electron followed the gradient poorly.", "The remaining notes are on the crystal's structure and ground state.", "The magnetic order is undecided, since a rougher run with opposed spins, which are slight within the atomic spheres, ended near or below parallel spins and wasn't followed up.", "In r²SCAN+rVV10, a gap as narrow as this crystal's is often half the real one, or less."]}, "run_times": {"this_property": ["r²SCAN+rVV10 single point with electric field gradients (18 atoms, 48 k-points, spin-polarised): 1.9 min on 16 vCPUs (Intel Xeon).", "r²SCAN+rVV10 single point (18 atoms, 48 k-points, spin-polarised): 71 s on 16 vCPUs (Intel Xeon).", "Together these used 49 vCPU-minutes."]}}